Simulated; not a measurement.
{"material": "amorphous Hf₆₇La₃₃ oxynitride with 36% N", "family": "amorphous high-κ oxides", "design": {"base": "Hf", "second": "La", "second_percent": 33, "third": null, "third_percent": 0, "fourth": null, "fourth_percent": 0, "nitrogen": 36}, "nominal_atomic_percent": {"Hf": 26.22, "La": 12.92, "N": 21.91, "O": 38.95}, "method": "One cell of this glass, which learned potentials quenched from the melt and DFT then relaxed. One cell's values scatter about the glass's. Springs kept the hot anions from pairing. So fast a quench leaves more disorder than a real glass has, and the composition may really crystallise or unmix. VASP then calculated the cells in r²SCAN+rVV10 at one k-point, without spin. A cell counts as relaxed if no force is over 0.15 eV/Å. A learned potential proposes how the ions follow a strain or a field, and directions in which it slides are pinned. That can leave one cell's modulus a fifth too high. The moduli are Voigt's averages, an upper bound. Neighbours are counted within 1.32 times the cation's usual distance to its three nearest anions, and their means are over the cations. The mean bond length averages each kind of bond's median. The formation energy is from the elements' crystals and molecules, whose runs had their own cutoff and k-meshes, with no correction. The electrons' responses are plain r²SCAN's. The spectrum is of independent electrons on a finer mesh, with the empty bands raised by HSE06's shift. Tauc's line is fitted where α is 30,000 to 200,000 per cm, and no gap is given where it ends well below the cells' lowest transitions. The index is at 633 nm, from ε∞ in a finite field, with that spectrum's dispersion.", "check_against_measurements": {"summary": "Against measurements on dense films and bulk glasses of oxides and oxynitrides, this method's mean error, and its root-mean-square error in a change, were: density 1% low and 5% (45 cases); Young's modulus 18% low and 21% (29 cases); index 1% high and 3% (34 cases); dielectric constant κ 3% low and 37% (76 cases); Tauc gap 13% low and 23% (31 cases, and 1 with no value). Over amorphous materials of all sorts, they were 1% high and 2% for 50 bond lengths, and 1% high and 13% for 53 coordination numbers. No formation energy or thermal conductivity was compared.", "properties": {"density": {"bar": "met", "least_change_taken_as_resolved": "12%"}, "Young's modulus": {"bar": "missed, with an error in a change of 21% (23% among films), against a bar of 11% and 64% for predicting no change", "least_change_taken_as_resolved": "26%"}, "refractive index": {"bar": "missed, with an error in a change of 4.1% among films, against a bar of 3.5% and 19% for predicting no change", "least_change_taken_as_resolved": "7%"}, "dielectric constant κ": {"bar": "missed, with an error in a change of 37% (45% among films), against a bar of 15% and 90% for predicting no change", "least_change_taken_as_resolved": "57%"}, "Tauc gap": {"bar": "missed, with an error in a change of 23%, against a bar of 9% and 39% for predicting no change", "least_change_taken_as_resolved": "26%"}, "mean bond length": {"bar": "missed, with an error in a change of 2.7% among films, against a bar of 2% and 22% for predicting no change", "least_change_taken_as_resolved": "4%"}, "mean coordination number": {"bar": "missed, with an error in a change of 13% (15% among films), against a bar of 10% and 69% for predicting no change", "least_change_taken_as_resolved": "17%"}}}, "known_limit": "In the comparison with measurements, five of nine films with much La or Zr had a calculated κ of 1.6 to 1.8 times the measured one, though two of LaLuO₃ had a third too little. So a rise in κ that comes from adding either may not be real.", "atoms_in_the_cell": {"Hf": 25, "La": 13, "N": 21, "O": 38}, "density_g_per_cm3": 8.463, "youngs_modulus_gpa": 126.112, "mean_coordination": 5.974, "mean_bond_length_angstrom": 2.258, "formation_energy_ev_per_atom": -2.99, "bulk_modulus_gpa": 118.495, "shear_modulus_gpa": 47.675, "failures": [], "structure_from_the_learned_potential": {"cubic_cell_side_angstrom": 11.233, "positions_angstrom": {"Hf": [[4.782, 7.535, 1.872], [5.26, 8.376, 7.327], [2.341, 7.395, 7.111], [4.44, 5.784, 9.801], [3.336, 5.363, 4.811], [6.459, 5.558, 7.011], [11.07, 9.316, 9.615], [2.761, 2.258, 10.428], [6.192, 4.346, 3.93], [8.269, 2.304, 2.661], [9.168, 10.603, 4.08], [4.068, 3.246, 7.263], [0.156, 10.185, 6.035], [1.016, 4.424, 6.992], [6.68, 10.112, 1.971], [1.388, 1.749, 5.078], [1.774, 7.292, 1.594], [3.526, 4.654, 1.403], [6.786, 8.555, 10.145], [7.171, 5.484, 0.988], [8.543, 0.916, 10.928], [5.293, 1.104, 0.339], [3.661, 1.913, 2.874], [7.237, 3.385, 9.304], [1.386, 5.748, 10.112]], "La": [[8.129, 10.69, 7.727], [8.99, 3.49, 5.872], [10.584, 4.461, 1.485], [9.648, 7.938, 1.107], [3.433, 11.169, 7.835], [5.866, 0.606, 4.994], [10.97, 6.987, 4.909], [7.324, 7.566, 4.371], [0.012, 1.431, 8.707], [9.55, 6.011, 8.837], [3.065, 9.443, 10.785], [3.368, 9.382, 4.224], [0.098, 0.766, 1.697]], "N": [[5.343, 4.177, 8.661], [4.164, 7.039, 6.074], [3.886, 2.517, 0.921], [4.184, 3.805, 3.336], [1.605, 5.962, 5.708], [3.224, 6.328, 2.858], [5.621, 8.864, 3.236], [2.514, 3.443, 5.785], [5.837, 7.088, 9.036], [11.124, 0.123, 4.286], [7.49, 5.305, 5.183], [8.04, 0.088, 5.547], [2.953, 8.899, 1.95], [8.002, 4.516, 7.811], [3.952, 0.542, 10.186], [8.583, 1.625, 8.99], [2.86, 6.987, 10.933], [5.322, 0.485, 2.337], [5.13, 5.598, 0.498], [8.366, 0.309, 2.355], [1.466, 8.737, 5.777]], "O": [[2.568, 5.604, 8.281], [10.169, 10.975, 10.759], [0.057, 7.127, 2.64], [0.252, 4.341, 8.943], [5.347, 8.973, 0.408], [6.188, 9.797, 8.625], [0.567, 7.511, 8.757], [1.405, 0.462, 6.678], [5.071, 4.433, 5.831], [7.428, 7.467, 0.536], [0.562, 8.786, 0.232], [2.547, 2.369, 8.392], [6.844, 2.2, 11.032], [6.148, 6.161, 2.865], [8.918, 8.548, 9.656], [8.086, 4.704, 10.578], [3.2, 0.705, 4.545], [0.953, 1.815, 11.005], [9.56, 2.274, 0.904], [5.007, 1.58, 6.966], [4.873, 10.015, 6.145], [3.436, 8.744, 8.287], [10.437, 10.41, 7.865], [9.785, 9.006, 5.33], [7.133, 2.572, 4.384], [10.743, 6.113, 10.947], [1.598, 2.085, 2.946], [7.104, 10.694, 11.186], [7.045, 7.582, 6.694], [11.222, 2.673, 6.436], [8.918, 5.874, 2.031], [1.382, 10.54, 9.322], [9.834, 3.124, 3.493], [2.932, 4.303, 10.476], [7.02, 3.761, 2.088], [1.499, 5.096, 1.107], [8.419, 9.03, 2.852], [10.417, 5.327, 6.566]]}}, "structure_relaxed_by_dft": {"cubic_cell_side_angstrom": 11.205, "positions_angstrom": {"Hf": [[4.794, 7.521, 1.852], [5.257, 8.367, 7.303], [2.311, 7.385, 7.124], [4.417, 5.796, 9.769], [3.318, 5.364, 4.785], [6.424, 5.575, 6.983], [11.028, 9.298, 9.579], [2.778, 2.254, 10.376], [6.171, 4.318, 3.924], [8.31, 2.334, 2.692], [9.161, 10.577, 4.053], [4.052, 3.261, 7.224], [0.14, 10.136, 6.022], [1.008, 4.402, 6.97], [6.677, 10.067, 1.958], [1.337, 1.733, 5.03], [1.774, 7.258, 1.563], [3.549, 4.593, 1.407], [6.767, 8.534, 10.136], [7.145, 5.486, 1.014], [8.519, 0.966, 10.924], [5.296, 1.067, 0.332], [3.641, 1.868, 2.866], [7.201, 3.418, 9.298], [1.375, 5.672, 10.094]], "La": [[8.067, 10.734, 7.725], [8.946, 3.455, 5.927], [10.582, 4.459, 1.554], [9.617, 7.911, 1.096], [3.41, 11.155, 7.756], [5.864, 0.618, 4.954], [10.915, 6.929, 4.883], [7.361, 7.521, 4.324], [11.203, 1.429, 8.675], [9.523, 6.01, 8.815], [3.034, 9.44, 10.737], [3.368, 9.36, 4.211], [0.156, 0.621, 1.603]], "N": [[5.318, 4.189, 8.634], [4.155, 7.007, 6.094], [3.892, 2.477, 0.918], [4.169, 3.765, 3.34], [1.594, 5.961, 5.696], [3.238, 6.304, 2.821], [5.637, 8.809, 3.235], [2.485, 3.436, 5.739], [5.869, 7.064, 9.016], [11.112, 0.089, 4.252], [7.463, 5.278, 5.189], [8.044, 0.095, 5.533], [2.951, 8.868, 1.944], [7.969, 4.541, 7.811], [3.957, 0.538, 10.119], [8.573, 1.676, 8.968], [2.805, 6.984, 10.858], [5.289, 0.451, 2.347], [5.111, 5.6, 0.493], [8.336, 0.334, 2.353], [1.487, 8.723, 5.771]], "O": [[2.537, 5.538, 8.252], [10.119, 10.973, 10.67], [0.061, 7.036, 2.61], [0.224, 4.302, 8.931], [5.304, 8.992, 0.397], [6.171, 9.772, 8.625], [0.569, 7.505, 8.708], [1.356, 0.46, 6.649], [5.04, 4.45, 5.804], [7.314, 7.515, 0.659], [0.536, 8.86, 0.271], [2.531, 2.363, 8.343], [6.82, 2.221, 11.015], [6.113, 6.109, 2.875], [8.897, 8.473, 9.713], [8.062, 4.739, 10.569], [3.183, 0.696, 4.561], [0.977, 1.772, 10.945], [9.572, 2.284, 0.935], [5.01, 1.604, 6.931], [4.905, 9.998, 6.123], [3.447, 8.717, 8.273], [10.362, 10.343, 7.846], [9.767, 8.956, 5.283], [7.141, 2.571, 4.387], [10.74, 6.128, 10.942], [1.574, 2.015, 2.897], [7.085, 10.699, 11.164], [7.038, 7.58, 6.653], [11.176, 2.651, 6.421], [8.873, 5.889, 2.083], [1.37, 10.501, 9.252], [9.849, 3.188, 3.567], [2.97, 4.283, 10.461], [7.042, 3.751, 2.081], [1.52, 5.043, 1.099], [8.421, 9.031, 2.82], [10.385, 5.313, 6.56]]}}, "run_times": ["melt and quench on the learned potential PET-MAD-S 1.6 (with VASP's single points, to correct its pressure), 6 runs (97 to 102 atoms): 4,824 to 8,253 s each on 4 vCPUs (AMD EPYC, Intel Xeon).", "r²SCAN+rVV10 relaxation in VASP, 6 runs (97 to 102 atoms): 701 to 2,723 s each on 16 vCPUs (AMD EPYC).", "r²SCAN response to a field in VASP, 4 runs (97 to 102 atoms): 2,261 to 4,122 s each on 16 vCPUs (AMD EPYC, Intel Xeon).", "r²SCAN+rVV10 force constants in VASP, 4 runs (97 to 102 atoms): 931 to 3,068 s each on 16 vCPUs (AMD EPYC).", "r²SCAN+rVV10 elastic constants in VASP, 6 runs (97 to 102 atoms): 1,279 to 4,248 s each on 16 vCPUs (AMD EPYC, Intel Xeon).", "HSE06 levels in VASP, 4 runs (97 to 102 atoms): 360 to 654 s each on 16 vCPUs (AMD EPYC).", "r²SCAN optical spectrum in VASP, 4 runs (97 to 102 atoms): 1,147 to 1,685 s each on 16 vCPUs (AMD EPYC)."]}